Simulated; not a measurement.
{"formula": "CaIn2Te4", "space_group": "I-4", "property": "refractive index and optical absorption", "method": {"name": "r²SCAN+rVV10 by independent particles, moved to HSE06's gap, without excitons, local fields, phonons or spin–orbit coupling", "program": "dft", "known_error": "In our tests on 54 crystals with direct gaps over 1.2 eV, it missed the refractive index measured below the gap by 3% on average, while Abbe numbers were about a quarter too high, and absorption near the edge was often only half the measured."}, "notes": ["If p, d or f levels of Te form a band edge, spin–orbit coupling mixes them, which can brighten a weak or forbidden transition, though not one that parity forbids, and can shrink the spread between polarisations.", "The onsets share the error of HSE06's gap. In our tests on 150 semiconductors to which it gave 1 to 4 eV, HSE06 missed the measured gap by 0.3 eV on average, and was up to about 1 eV too narrow in ionic ones.", "The remaining notes are on the crystal's structure and ground state.", "The gap in r²SCAN+rVV10 is typically 20 to 30% too narrow, by our tests.", "With spin–orbit coupling a gap in r²SCAN+rVV10 is usually too narrow, so it needn't be nearer the real one than the gap without."], "caution": "Some of these results are doubtful; see the notes after them.", "values": {"refractive_index_at_long_wavelengths": 2.72, "electronic_permittivity": 7.4, "refractive_index_at_589_nm": 3.08, "refractive_index_at_589_nm_by_polarisation": {"across c": 3.19, "along c": 2.85}, "birefringence_at_long_wavelengths": 0.267, "birefringence_at_589_nm": 0.333, "abbe_number": null, "onset_of_direct_absorption_at_1_per_μm_eV": 2.43, "onset_above_band_gap_eV": 0.19, "onset_of_direct_absorption_at_10_per_μm_eV": 2.88, "direct_absorption_at_589_nm_per_μm": 0, "efficiency_of_an_ideal_solar_cell_0.5_μm_thick_by_direct_absorption_percent": 12.5}, "structure": {"cell": {"a": 7.285, "c": 9.566}, "sites": [["Ca", "2a", 0, 0, 0], ["In", "2b", 0, 0, 0.5], ["In", "2c", 0, 0.5, 0.25], ["Te", "8g", 0.2221, 0.2351, 0.6555]], "relaxed_in": "r²SCAN+rVV10", "starting_structure": "a guess, made by putting other elements into another crystal's structure, and relaxing or resizing it with learned potentials"}, "ground_state": {"method": "r²SCAN+rVV10", "program": "dft", "energy_above_hull_meV_per_atom": 92, "magnetic_order": "none"}, "notes_on_the_results": {"notes": ["Every transition is moved up by 0.43 eV, which makes the least direct gap 2.30 eV, as in HSE06. The band gap in HSE06 is 2.24 eV, and without phonons nothing is absorbed between the two.", "The transition across r²SCAN+rVV10's least direct gap, at Γ, is weak: its Kane energy 2|p|²/m is 0.39 eV, as a mean over polarisations (0.00 across c and 1.2 along c). The first transition at that point whose mean Kane energy is 1 eV or more lies 0.11 eV higher.", "Some polarisation reaches 1 per μm at 2.43 eV, and at 2.66 eV all of them do, a spread of 0.23 eV. By axis, it is first reached at 2.43 eV across c and 2.66 eV along c.", "Up to 9 eV, the mean ε₂, smoothed by 0.1 eV, has peaks of 12 at 3.4 eV and 13 at 4.7 eV.", "The mean index rises by 0.4175 from 656 to 486 nm, for an Abbe number of 5.0, which doesn't count, since the crystal absorbs at or near those wavelengths.", "Sunlight (AM1.5G) offers 9.9 mA/cm² above the band gap of 2.24 eV, of which a film 500 nm thick on a mirror, with no reflection at its front, absorbs 7.1 by direct transitions. With only the radiative loss of a perfect absorber with that gap, a film's efficiency would be 12.5%.", "Spin–orbit coupling, which is left out, narrows the least direct gap by 0.27 eV, and may move the onsets by as much. The absorption at 589 nm could then be much stronger.", "The remaining notes are on the crystal's structure and ground state.", "The crystal's relaxation moved far from the starting structure.", "Another structure of this formula, one built by analogy with a form of SrIn₂Te₄, in space group Cccm, lies 59 meV per atom below the crystal."]}, "run_times": {"this_property": ["HSE06 single point with band energies (7 atoms, 4×4×4 k-mesh, bands at 1 k-point): 37 s on 16 vCPUs (Intel Xeon).", "r²SCAN+rVV10 single point with independent-particle optics (7 atoms, 4×4×4 k-mesh, 99 bands, k·p interpolation between the k-points): 49 s on 4 vCPUs (Intel Xeon).", "r²SCAN+rVV10 single point with independent-particle optics (7 atoms, 4×4×4 k-mesh, 1 k-point for the optics, 20 empty bands): 31 s on 4 vCPUs (Intel Xeon).", "Together these used 15 vCPU-minutes."]}}